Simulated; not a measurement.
{"formula": "Na4Be(NH2)6", "space_group": "Fdd2", "property": "effective masses", "method": {"name": "r²SCAN without spin–orbit coupling or phonons, as the bare bands' conductivity masses, averaged over each edge's carriers at 300 K", "program": "The DFT code and BoltzTraP2 26.3.1", "known_error": "We have no test on bands as narrow as its holes', whose masses depend strongly on the functional, and whose real carriers often hop as small polarons, while in our tests the electrons' masses of 12 semiconductors were 8% off HSE06's."}, "notes": ["A carrier's mass is the harmonic mean over directions.", "The distance to the next band is the least at one k-point, among the states within 0.1 eV of the edge.", "The remaining notes are on the crystal's structure and ground state.", "The gap in r²SCAN is typically 20 to 30% too narrow, by our tests."], "structure": {"cell": {"a": 7.762, "b": 21.484, "c": 10.081}, "sites": [["Na", "16b", 0.0175, 0.1008, 0], ["Na", "16b", 0.0515, 0.2536, 0.4276], ["Be", "8a", 0, 0, 0.8224], ["N", "16b", -0.0016, 0.4149, 0.7333], ["N", "16b", 0.0074, 0.434, 0.2228], ["N", "16b", 0.0693, 0.2572, 0.1779], ["H", "16b", 0.0087, 0.2154, 0.1901], ["H", "16b", 0.0121, 0.4419, 0.1231], ["H", "16b", 0.0214, 0.0739, 0.3307], ["H", "16b", 0.0271, 0.2144, 0.6454], ["H", "16b", 0.0909, 0.0971, 0.7317], ["H", "16b", 0.0955, 0.383, 0.7405]], "relaxed_in": "r²SCAN", "starting_structure": "a calculated one from the Open Quantum Materials Database"}, "values": {"electron_mass_mₑ": 0.49, "electron_masses_by_direction_mₑ": {"along a": 0.49, "along c": 0.49, "along b": 0.51}, "electron_density_of_states_mass_mₑ": 0.49, "effective_density_of_conduction_states_at_300_K_per_cm3": 8.5e+18, "conduction_bottom_at": "Γ", "distance_to_the_next_conduction_band_eV": 1.15, "hole_mass_mₑ": 8.0, "hole_masses_by_direction_mₑ": {"along a": 3.9, "along b": 11, "along c": 42}, "hole_density_of_states_mass_mₑ": 9.5, "effective_density_of_valence_states_at_300_K_per_cm3": 7.4e+20, "valence_top_at": "Γ", "distance_to_the_next_valence_band_eV": 0.0}, "ground_state": {"method": "r²SCAN", "program": "dft", "energy_above_hull_meV_per_atom": 0, "magnetic_order": "none"}, "run_times": {"this_property": ["r²SCAN single point with band energies, 5 runs (46 atoms, 32 k-points): from 10 s (bands at 30 k-points) to 2.0 min (bands at 320 k-points) on 16 vCPUs, summing to 5.0 min.", "r²SCAN single point with band energies (46 atoms, 32 k-points, bands at 1 k-point): 12 s on 4 vCPUs (AMD EPYC).", "BoltzTraP2, band interpolation and Boltzmann transport (46 atoms, 7 bands, 256 irreducible k-points): 5 s on 4 vCPUs (AMD EPYC).", "Together these used 80 vCPU-minutes."]}}